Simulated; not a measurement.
{"formula": "La2HCl3", "space_group": "C2/m", "property": "electric field gradients and quadrupole couplings", "method": {"name": "r²SCAN+rVV10", "program": "dft", "known_error": "In our tests on 74 crystals, none a known magnet or with a U, 83 quadrupole couplings lay typically 10% from the measured ones, but small ones can be far off, and in four salts with nearly degenerate d orbitals Fe's Mössbauer splittings were mostly 1.6 to 3 times too large."}, "notes": ["The gradients are for atoms at rest. Vzz is the tensor's principal value of largest size. A coupling is the size of eQVzz/h, for the isotope's tabulated quadrupole moment Q (Stone, IAEA, INDC(NDS)-0833, 2021). A site's number counts its element's sites in the structure's order.", "The gradients are those of the magnetic state, whose order, uneven filling of the orbitals or slight distortion can give a site a gradient or an asymmetry that the structure's symmetry forbids. Where it makes a site's atoms differ, the largest is given. An NQR line leaves out the hyperfine field of that order, which would split it.", "Our tests had no ²H.", "The remaining notes are on the crystal's structure and ground state.", "r²SCAN+rVV10 can choose the wrong magnetic order, or give one to a crystal that really has none."], "caution": "The crystal's structure or ground state is in some doubt; see the notes after the results.", "structure": {"cell": {"a": 16.161, "b": 4.063, "c": 10.501, "beta": 117.3}, "sites": [["La", "4i", 0.1047, 0, 0.4602], ["La", "4i", 0.3617, 0, 0.202], ["H", "4i", 0.065, 0, 0.6556], ["Cl", "4i", 0.1581, 0, 0.0084], ["Cl", "4i", 0.2604, 0, 0.3732], ["Cl", "4i", 0.4499, 0, 0.7598]], "relaxed_in": "r²SCAN+rVV10", "starting_structure": "a calculated one from the Alexandria database"}, "values": {"sites": {"La1": {"Vzz_1e21_V_per_m2": -1.88, "asymmetry": 0.41, "isotope": "139La", "quadrupole_coupling_size_MHz": 9.39, "highest_NQR_line_MHz": 1.98}, "La2": {"Vzz_1e21_V_per_m2": 3.17, "asymmetry": 0.74, "isotope": "139La", "quadrupole_coupling_size_MHz": 15.8, "highest_NQR_line_MHz": 3.19}, "H": {"Vzz_1e21_V_per_m2": 0.077, "asymmetry": 0.29, "isotope": "2H", "quadrupole_coupling_size_MHz": 0.0053, "highest_NQR_line_MHz": 0.0044}, "Cl1": {"Vzz_1e21_V_per_m2": -1.94, "asymmetry": 0.14, "Vzz_axis": "at 63° to its shortest bond (to La)", "isotope": "35Cl", "quadrupole_coupling_size_MHz": 3.83, "highest_NQR_line_MHz": 1.92}, "Cl2": {"Vzz_1e21_V_per_m2": 3.76, "asymmetry": 0.41, "Vzz_axis": "towards a neighbouring La", "isotope": "35Cl", "quadrupole_coupling_size_MHz": 7.42, "highest_NQR_line_MHz": 3.81}, "Cl3": {"Vzz_1e21_V_per_m2": -0.78, "asymmetry": 0.2, "Vzz_axis": "at 31° to its shortest bond (to La)", "isotope": "35Cl", "quadrupole_coupling_size_MHz": 1.54, "highest_NQR_line_MHz": 0.774}}}, "ground_state": {"method": "r²SCAN+rVV10", "program": "dft", "energy_above_hull_meV_per_atom": 45, "magnetic_order": "antiferromagnetic"}, "notes_on_the_results": {"notes": ["By Löwdin's projections, Cl1's p orbital along the axis of Vzz holds 1.84 electrons, and the two across it 1.79 each on average; Cl2's p orbital along the axis of Vzz holds 1.75 electrons, and the two across it 1.81 each on average; Cl3's p orbital along the axis of Vzz holds 1.81 electrons, and the two across it 1.79 each on average. These counts move charge from anions to cations, so they compare only between sites with like neighbours, and to about 0.03 electron. In our tests an imbalance of under 0.2 electron followed the gradient poorly.", "The remaining notes are on the crystal's structure and ground state.", "In r²SCAN+rVV10, a gap as narrow as this crystal's is often half the real one, or less."]}, "run_times": {"this_property": ["r²SCAN+rVV10 single point with electric field gradients (12 atoms, 144 k-points, spin-polarised): 65 s on 16 vCPUs (Intel Xeon).", "r²SCAN+rVV10 single point (12 atoms, 144 k-points, spin-polarised): 94 s on 16 vCPUs (Intel Xeon).", "Together these used 42 vCPU-minutes."]}}